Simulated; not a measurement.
{"formula": "MgRuO4", "space_group": "P2/c", "property": "band gap", "method": {"name": "HSE06, without phonons or spin–orbit coupling", "program": "dft", "known_error": "In our one test on a magnet of a 4d or 5d metal HSE06's gap was about 2 eV wider than the measured one, and in 44 magnetic insulators of 3d metals it missed by 0.7 eV on average."}, "notes": ["Whether the gap is direct is judged in the zone of the magnetic cell, which is 4 times as large as the crystal's primitive cell and folds its bands.", "An atomic sphere holds only a third to three quarters of a 4d or 5d ion's spin.", "The remaining notes are on the crystal's structure and ground state.", "r²SCAN can choose the wrong magnetic order, or give one to a crystal that really has none."], "caution": "Some of these results are doubtful; see the notes after them.", "structure": {"cell": {"a": 4.637, "b": 5.502, "c": 5.048, "beta": 92.88}, "sites": [["Mg", "2e", 0, 0.1655, 0.25], ["Ru", "2f", 0.5, 0.6623, 0.25], ["O", "4g", 0.236, 0.1328, 0.6066], ["O", "4g", 0.2881, 0.3834, 0.0701]], "relaxed_in": "r²SCAN", "starting_structure": "a calculated one from the Open Quantum Materials Database"}, "values": {"band_gap_eV": 1.4, "gap_type": "indirect", "least_direct_gap_eV": 1.46, "sizes_of_the_largest_moments_within_atomic_spheres_μB": {"Ru": 0.91, "O": 0.22}}, "ground_state": {"method": "r²SCAN", "program": "dft", "energy_above_hull_meV_per_atom": 43, "band_gap_eV": 0.21, "magnetic_order": "antiferromagnetic"}, "notes_on_the_results": {"notes": ["HSE06 can hold up moments and open a false gap in a compound of a 4d or 5d metal that is really a metal, as many ruthenates and molybdates are.", "The remaining notes are on the crystal's structure and ground state.", "In its magnetic order, a distortion shifts atoms by up to 0.07 Å, which is averaged out in the structure that is given.", "The ground state leaves out spin–orbit coupling, which is strong on Ru, and can change or remove the moments, and with them the order and any gap."]}, "run_times": {"this_property": ["HSE06 single point with band energies, 3 runs (48 atoms, 16 k-points, spin-polarised): from 68 s (bands at 2 k-points) to 2.0 min (bands at 11 k-points) on 32 vCPUs (AMD EPYC), summing to 4.5 min."]}}